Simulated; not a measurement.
{"formula": "RbFe2AuCl8", "space_group": "P-1", "property": "altermagnetism and spin splitting", "method": {"name": "r²SCAN+U+rVV10 (U = 2.5 eV on Fe)", "program": "dft", "known_error": "Its classing of a given order agreed with a second analysis for all 137 antiferromagnets in our tests, so it is as sure as the calculated order and structure."}, "notes": ["The values leave out spin–orbit coupling.", "The remaining notes are on the crystal's structure and ground state.", "In our tests on five chlorides and bromides, the gap in r²SCAN with a U was up to 1.5 eV too narrow.", "With spin–orbit coupling a gap in r²SCAN+U+rVV10 is usually too narrow, so it needn't be nearer the real one than the gap without.", "r²SCAN+U+rVV10 can choose the wrong magnetic order, or give one to a crystal that really has none."], "structure": {"cell": {"a": 6.853, "b": 6.913, "c": 8.385, "alpha": 68.11, "beta": 85.13, "gamma": 67}, "sites": [["Rb", "1a", 0, 0, 0], ["Fe", "2i", 0.2054, 0.5907, 0.6763], ["Au", "1f", 0.5, 0, 0.5], ["Cl", "2i", 0.0986, 0.2799, 0.2156], ["Cl", "2i", 0.1774, 0.6605, 0.4015], ["Cl", "2i", 0.3769, 0.2314, 0.8263], ["Cl", "2i", 0.3893, 0.7738, 0.7379]], "relaxed_in": "r²SCAN+U+rVV10 (U = 2.5 eV on Fe)", "starting_structure": "a calculated one from the Alexandria database"}, "values": {"is_altermagnet": false, "largest_spin_moment_within_a_sphere_μB": 3.87}, "ground_state": {"method": "r²SCAN+U+rVV10", "program": "dft", "energy_above_hull_meV_per_atom": 77, "magnetic_order": "antiferromagnetic"}, "notes_on_the_results": {"notes": ["In the calculated order, spins are opposed in all of the Fe–Fe pairs at 4.84 Å and in half at 5.02 Å. The real crystal's pattern can be another.", "It isn't an altermagnet, since a translation takes one spin's atoms to the other's, which makes the two spins' bands the same at every k-point. None of the orders that were searched is one.", "The remaining notes are on the crystal's structure and ground state.", "The crystal's relaxation began in space group C2/m with 12 atoms in the primitive cell, and didn't keep that symmetry."]}}